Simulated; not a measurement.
{"formula": "RbNdTe4", "space_group": "P4/nbm", "property": "relaxed structure and formation energy", "method": {"name": "r²SCAN+rVV10", "program": "our DFT code", "known_error": "On compounds with a large volume per atom in our tests, it missed measured formation enthalpies by 0.06 eV per atom and volumes by 1.7% on average. Its competing phases and elements may have used any of our builds. Put on one zero, their energies agreed within 0.13 meV per atom in nine of ten, but about one magnetic run in fifty ended in another state."}, "notes": ["A learned potential took the relaxation's first steps, and DFT finished it. No distortion of lower symmetry was looked for, except any that an order of spins or orbitals brings, so the crystal may be unstable against one.", "The values with spin–orbit coupling rest on a further run, with no atom moved. All the others leave it out. In our tests on six compounds, our DFT code and VASP differed by 0.01 eV per atom on average in the coupling's effect on the formation energy.", "The hull is built from a list of measured and predicted phases of these elements, in the same method. Most of those were relaxed by a learned potential and then loosely by DFT, which in a few left the potential's cell as it was.", "The formation energy is relative to bcc Rb, double hcp Nd and trigonal Te.", "Our list of phases has no other structure of this formula, so none was compared.", "Nd is calculated as trivalent, with its 4f electrons held in the core, so their moment and levels are left out. Its PAW file is pslibrary's, regenerated with an added f projector that was set by agreement with VASP.", "Holding 4f in the core leaves false steps in formation energy from one lanthanide to the next. The energy above the hull mostly cancels these steps. A frozen 4f shell overstates the lanthanides' contraction. In our r²SCAN tests against measured cells, insulators' volumes were typically 2% too large with Pr or Nd and 1 to 2% too small with Dy to Tm, against 0.5% too large with Y, La or Lu.", "Without spin–orbit coupling, a narrow gap in r²SCAN+rVV10 of a compound of Sb, Te, Hg or Tl can be too wide as well as too narrow.", "Its values with spin–orbit coupling are our DFT code's without it, plus the changes that VASP finds in r²SCAN, since our DFT code can't add it with our PAW files that hold 4f electrons in the core."], "caution": "Some of these results are doubtful; see the notes after them.", "values": {"formation_energy_eV_per_atom": -1.146, "energy_above_hull_meV_per_atom": 0, "band_gap_eV": 0.45, "gap_is_direct": false, "least_direct_gap_eV": 1.19, "density_g_per_cm3": 5.65, "volume_Å3_per_atom": 36.28, "magnetic_order_without_4f_moments": "none", "formation_energy_with_spin_orbit_eV_per_atom": -1.134, "band_gap_with_spin_orbit_eV": 0.4, "least_direct_gap_with_spin_orbit_eV": 1.13, "dimensions_of_bonding": 3, "is_polar": false, "nearest_neighbours_Å": {"Te–Te": 2.8, "Nd–Te": 3.27, "Rb–Te": 3.75}, "neighbours": {"Rb": "8 Te at 3.75 Å", "Nd": "8 Te at 3.27 Å [NdTe₈ square antiprism]", "Te": "1 Te at 2.80 Å, 2 Nd at 3.27 Å and 2 Rb at 3.75 Å"}, "lowest_mixture_of_other_formulas": [{"formula": "RbNd3Te8", "space_group": "P2_1/c", "share_of_atoms": 0.667, "formation_energy_eV_per_atom": -1.348, "structure_is_by_analogy": true}, {"formula": "Rb2Te5", "space_group": "C2/m", "share_of_atoms": 0.194, "formation_energy_eV_per_atom": -0.642, "structure_is_from": "the Materials Project"}, {"formula": "Rb2Te3", "space_group": "Pnma", "share_of_atoms": 0.139, "formation_energy_eV_per_atom": -0.872, "structure_is_from": "the Materials Project"}], "energy_above_that_mixture_meV_per_atom": -1}, "measured": ["Measured at an unlisted temperature: a = 6.917 Å and c = 9.056 Å (Stöwe et al., Zeitschrift für anorganische und allgemeine Chemie 629, 321, 2003; COD 1535184). The relaxed volume is 0.5% larger. In the measured cell, the relaxed fractional coordinates put every atom within 0.03 Å of its measured place.", "Measured: volume 36.10 Å³/atom (diffraction)."], "structure": {"origin_choice": 2, "cell": {"a": 6.939, "c": 9.04}, "sites": [["Rb", "2a", 0.25, 0.25, 0], ["Nd", "2b", 0.25, 0.25, 0.5], ["Te", "8m", 0.1076, 0.8924, 0.2904]], "relaxed_in": "r²SCAN+rVV10", "before_relaxation": {"source": "a measured one from the Crystallography Open Database", "space_group": "P4/nbm", "origin_choice": 2, "cell": {"a": 6.917, "c": 9.056}, "sites": [["Rb", "2a", 0.25, 0.25, 0], ["Nd", "2b", 0.25, 0.25, 0.5], ["Te", "8m", 0.1081, 0.8919, 0.2934]]}}, "notes_on_the_results": {"notes": ["With a gap as narrow as this crystal's, r²SCAN+rVV10 can put the wrong valley lowest, as it does in Ge.", "Through its 8 Te, Nd shares edges with 4 Nd. That count leaves out Rb.", "The relaxed crystal is itself among the listed phases, one from the Materials Project, and the Materials Project or the COD lists a sample in its space group.", "No moments survive from a start with parallel spins.", "The band gap is indirect, from Γ to a point near k = (0.29, 0.29, 0). The least direct gap lies at Γ. Here k is in the reciprocal axes of the conventional cell.", "In VASP's r²SCAN, the gap with spin–orbit coupling is 0.41 eV, against 0.46 eV without it."]}, "run_times": {"relaxation_and_ground_state": ["Our DFT code, r²SCAN+rVV10 single point, 2 runs (12 atoms): 19 s (128 k-points) and 21 s (36 k-points, spin-polarised) on 4 vCPUs (AMD EPYC).", "Our DFT code, r²SCAN+rVV10 relaxation, 2 runs (12 atoms): 9 s (96 k-points, 2 steps) and 13 s (54 k-points, 7 steps) on 16 vCPUs (AMD EPYC).", "Our DFT code, r²SCAN+rVV10 single point with band energies (12 atoms, 64 k-points, bands at 39 k-points): 6 s on 16 vCPUs (AMD EPYC).", "Our DFT code, r²SCAN+rVV10 single point with band energies (12 atoms, 64 k-points, bands at 10 k-points): 12 s on 4 vCPUs (AMD EPYC)."]}}